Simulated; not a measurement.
{"formula": "La2Cu6P5", "space_group": "I4/mmm", "property": "optical response and colour of a metal", "method": {"name": "r²SCAN", "program": "dft", "known_error": "In our tests on 21 metals, its reflectance near 633 nm missed the measured one by 4 percentage points in the median, but by 19 to 28 in copper, TiN and AuAl₂, and in an earlier test by 38 in VN."}, "notes": ["The spectrum is that of independent particles, without local fields or spin–orbit coupling. The free electrons' damping isn't calculated, but taken as 0.1 eV. The transitions between bands are smeared by 0.1 eV, and their lifetimes, which would smooth peaks and dips, are left out.", "A reflectance is a flat surface's at normal incidence, and the colour is that of its mirror reflection in daylight. They and ε are means over polarisations. The film is free-standing and has that mean ε, and the sunlight is AM1.5G. The sphere is far smaller than the wavelength, and a value for a range is a mean over photon energy. The dip is the lowest clear local minimum from 390 to 750 nm, and its place is only rough.", "r²SCAN puts the filled d bands of Cu too high, so any transitions from them begin too low, in a true metal by some tenths of an eV. r²SCAN misplaces the f levels of La, so the transitions from or to them are unreliable.", "The lowest plasmon is taken as the first energy at which ε₁ rises through zero with an ε₂ under 2, or under 5 if that zero is sharp. The strongest peak of energy loss can lie far higher. Over 8 eV ε₁ often grazes zero, so the plasmon can be many eV wide, and another zero could have counted. Its energy hasn't been tested against measurement."], "structure": {"cell": {"a": 3.883, "c": 28.071}, "sites": [["La", "4e", 0, 0, 0.1496], ["Cu", "4d", 0, 0.5, 0.25], ["Cu", "8g", 0, 0.5, 0.0486], ["P", "2a", 0, 0, 0], ["P", "4e", 0, 0, 0.2973], ["P", "4e", 0, 0, 0.4057]], "relaxed_in": "r²SCAN", "starting_structure": "a calculated one, made by putting other elements into a structure from the Materials Project or the Crystallography Open Database and relaxing it with the learned potential PET-OMat"}, "values": {"unscreened_plasma_energy_of_free_electrons_eV": 3.73, "least_unscreened_plasma_energy_over_polarisations_eV": 3.67, "polarisation_of_plasmon_and_onset": "none, as they are those of the mean ε", "lowest_plasmon_eV": 15.67, "interband_onset_eV": null, "reflectance_percent": {"450 nm": 40, "550 nm": 39, "633 nm": 41, "650 nm": 42}, "permittivity_at_633_nm": {"ε1": 1.4, "ε2": 8.9}, "dip_in_reflectance": {"wavelength_nm": 580, "reflectance_percent": 38}, "interband_ε2": {"0.5 eV": 76, "0.75 eV": 36, "1 eV": 25, "1.25 eV": 13, "1.5 eV": 10, "2 eV": 8.4, "3 eV": 11, "5 eV": 8.6}, "colour_CIELAB": {"L*": 69, "a*": 0, "b*": -1, "C*": 1}, "sunlight_absorbed_by_an_opaque_piece_percent": 48, "daylight_through_a_10_nm_film_percent": 42, "width_of_hyperbolic_range_eV": 0.0, "absorption_of_a_small_sphere_in_water_um2_per_um3": {"400 to 700 nm": 17, "700 to 1350 nm": 8.9}, "mean_interband_ε2_from_800_to_2500_nm": 27}, "ground_state": {"method": "r²SCAN", "program": "dft", "energy_above_hull_meV_per_atom": 10, "magnetic_order": "none"}, "notes_on_the_results": {"notes": ["The free electrons' plasma energy is 3.73 eV (3.7 across c and 3.8 along c). The mean ε₁ first rises through zero at 1.76 eV, but with an ε₂ of 10 that is too damped to count as a plasmon. The lowest zero that is sharp, or has little loss, is the plasmon at 15.67 eV.", "Up to 8 eV, the mean ε₂ of the transitions between bands has a local peak of 13 at 3.4 eV. It is already over 1 at 0.3 eV, the lowest energy that is looked at, so no onset is given. A clear window, in which it stays under 1 just above the plasmon, is looked for only where the plasmon lies under 5 eV.", "At 633 nm, by axis, ε is 4.9 + 8.8i across c and −5.5 + 9.1i along c. Depending on the polarisation, it reflects 34% across c and 57% along c, a contrast of 23 points.", "The absorption of a small sphere of it in water has no strong, clear peak between 0.5 and 5 eV, but rises to 54 μm² per μm³ by 5 eV. The sphere's plasmon needs ε₁ near −3.5 and a small ε₂.", "From 5.90 eV to 7.00 eV, ε₁ is negative for one polarisation and positive for another, and that is the widest of several such stretches. But to count as hyperbolic it has to be larger in size than ε₂ in both, and no such range is 0.05 eV wide. Within that stretch it comes nearest at 6.68 eV, where ε is 1.2 + 7.0i across c and −1.9 + 6.2i along c."]}, "run_times": {"this_property": ["r²SCAN single point with independent-particle optics (13 atoms, 288 k-points, 170 bands, k·p interpolation between the k-points): 1.8 min on 4 vCPUs (AMD EPYC)."]}}